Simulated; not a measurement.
{"formula": "Ti6GaSn", "space_group": "Pm-3", "property": "relaxed structure and formation energy", "method": {"name": "r²SCAN", "program": "dft", "known_error": "On alloys and other crystals with few anions or none in our tests, it missed measured formation enthalpies by 0.05 eV per atom and volumes by 1.5% on average. Its competing phases and elements may have used any of our builds. Put on one zero, their energies agreed within 0.13 meV per atom in nine of ten, but about one magnetic run in fifty ended in another state."}, "notes": ["A learned potential took the relaxation's first steps, and DFT finished it. No distortion of lower symmetry was looked for, except any that an order of spins or orbitals brings, so the crystal may be unstable against one.", "The values with spin–orbit coupling rest on a further run, with no atom moved and the spins started along c. All the others leave it out.", "The hull is built from a list of measured and predicted phases of these elements, in the same method. Most of those were relaxed by a learned potential and then loosely by DFT, which in a few left the potential's cell as it was.", "In our tests the cohesive energies of 22 transition metals missed by 0.4 eV per atom on average, and a compound carries its elements' errors in proportion.", "The states at the Fermi level are averaged over about 0.1 eV.", "The formation energy is relative to ω-Ti (lower in r²SCAN than its usual form), α-Ga and grey Sn.", "r²SCAN puts grey tin, the reference for Sn, about 0.1 eV per atom too far below white tin, the metal (against the real difference in Mehl et al., arXiv:2010.07168). So a metal's formation energy can be about 0.1 eV too high for each Sn atom, as our fit to measured intermetallics also finds, with a wide scatter. That changes its energy above the hull only where elemental Sn is a competing phase.", "r²SCAN can give a metal moments that are too large, or that the real one lacks, and can choose the wrong order."], "caution": "Some of these results are doubtful; see the notes after them.", "structure": {"cell": {"a": 5.19}, "sites": [["Ti", "6f", 0.2439, 0, 0.5], ["Ga", "1a", 0, 0, 0], ["Sn", "1b", 0.5, 0.5, 0.5]], "relaxed_in": "r²SCAN", "before_relaxation": {"source": "a calculated one from the Open Quantum Materials Database", "space_group": "Pm-3", "cell": {"a": 5.142}, "sites": [["Ti", "6f", 0.2444, 0, 0.5], ["Ga", "1a", 0, 0, 0], ["Sn", "1b", 0.5, 0.5, 0.5]]}}, "values": {"formation_energy_eV_per_atom": -0.319, "energy_above_hull_meV_per_atom": 26, "cohesive_energy_eV_per_atom": 4.59, "band_gap_eV": 0.0, "states_at_fermi_level_per_eV_per_atom": 0.87, "unenhanced_sommerfeld_coefficient_mJ_per_K2_per_mol_of_atoms": 2.04, "density_g_per_cm3": 5.65, "volume_Å3_per_atom": 17.47, "magnetic_order": "ferromagnetic", "kind_of_order_is_decided_in_this_method": false, "net_moment_μB_per_formula_unit": 6.82, "formation_energy_with_spin_orbit_eV_per_atom": -0.319, "band_gap_with_spin_orbit_eV": 0.0, "states_at_fermi_level_with_spin_orbit_per_eV_per_atom": 0.81, "dimensions_of_bonding": 3, "is_polar": false, "nearest_neighbours_Å": {"Ti–Ti": 2.53, "Ti–Ga": 2.89, "Ti–Sn": 2.92}, "neighbours": {"Ti": "10 Ti (1 at 2.53, 1 at 2.66 and 8 at 3.18 Å), 2 Ga at 2.89 Å and 2 Sn at 2.92 Å", "Ga": "12 Ti at 2.89 Å [icosahedron]", "Sn": "12 Ti at 2.92 Å [icosahedron]"}, "lowest_mixture_of_other_formulas": [{"formula": "Ti3Ga", "space_group": "P6_3/mmc", "share_of_atoms": 0.5, "formation_energy_eV_per_atom": -0.346, "structure_is_from": "the Materials Project"}, {"formula": "Ti3Sn", "space_group": "Pm-3n", "share_of_atoms": 0.5, "formation_energy_eV_per_atom": -0.344, "structure_is_by_analogy": true}], "energy_above_that_mixture_meV_per_atom": 26}, "notes_on_the_results": {"notes": ["Another structure of this formula, one from OQMD in space group P-6m2, lies 1 meV per atom above the crystal, which counts as a tie, and its volume is about 2% smaller.", "The magnetic order is undecided, since the lowest states are too close to rank with confidence."]}, "run_times": {"relaxation_and_ground_state": ["The learned potential PET-MAD, first guess at the structure, which DFT may not use (8 atoms): 17 s on 4 vCPUs (AMD EPYC).", "r²SCAN single point, 10 runs (8 atoms): from 7 s (432 k-points, light settings) to 45 s (432 k-points, spin-polarised, light settings) on 4 vCPUs (AMD EPYC), summing to 2.9 min.", "r²SCAN single point, 9 runs (spin-polarised): from 10 s (16 atoms, 6×6×6 k-mesh, light settings) to 59 s (16 atoms, 432 k-points) on 16 vCPUs (AMD EPYC), summing to 4.5 min.", "r²SCAN relaxation, 3 runs (spin-polarised): from 5 s (8 atoms, 250 k-points, 5 steps) to 2.5 min (16 atoms, 144 k-points, 11 steps) on 16 vCPUs (AMD EPYC), summing to 2.8 min.", "r²SCAN single point with band energies, 2 runs (8 atoms, 864 k-points, bands at 100 k-points, spin-polarised): 11 to 13 s each on 16 vCPUs (AMD EPYC).", "r²SCAN single point with density of states, 2 runs (8 atoms, 128 k-points, 1,024-point k-mesh for the density of states, spin-polarised): 14 to 18 s each on 4 vCPUs (AMD EPYC).", "r²SCAN+SOC single point with density of states (8 atoms, 128 k-points, 1,024-point k-mesh for the density of states): 33 s on 16 vCPUs (AMD EPYC).", "Together these used 2.4 vCPU-hours."]}}